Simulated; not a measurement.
{"formula": "Sr5Hf3F22", "space_group": "P2_12_12", "property": "relaxed structure and formation energy", "method": {"name": "r²SCAN", "program": "dft", "known_error": "On oxides and halides in our tests, it missed measured formation enthalpies by 0.07 eV per atom and volumes by 1% on average. Its competing phases and elements may have used any of our builds. Put on one zero, their energies agreed within 0.13 meV per atom in nine of ten, but about one magnetic run in fifty ended in another state."}, "notes": ["A learned potential took the relaxation's first steps, and DFT finished it. No distortion of lower symmetry was looked for, except any that an order of spins or orbitals brings, so the crystal may be unstable against one.", "The values with spin–orbit coupling rest on a further run, with no atom moved. All the others leave it out.", "The hull is built from a list of measured and predicted phases of these elements, in the same method. Most of those were relaxed by a learned potential and then loosely by DFT, which in a few left the potential's cell as it was.", "In our tests the cohesive energies of 22 transition metals missed by 0.4 eV per atom on average, and a compound carries its elements' errors in proportion.", "A label such as Sr1 counts that element's sites, in the structure's order.", "The formation energy is relative to fcc Sr (ferromagnetic in r²SCAN, unlike the real metal; the moments lower that metal by about 8 meV per Sr atom), hcp Hf and F₂ molecules.", "Our list of phases has no other structure of this formula, so none was compared.", "The gap of a halide in r²SCAN is typically 25 to 35% too narrow, by our tests."], "values": {"formation_energy_eV_per_atom": -4.206, "energy_above_hull_meV_per_atom": 0, "cohesive_energy_eV_per_atom": 5.79, "band_gap_eV": 7.08, "gap_is_direct": true, "least_direct_gap_eV": 7.08, "density_g_per_cm3": 5.75, "volume_Å3_per_atom": 13.41, "magnetic_order": "none", "formation_energy_with_spin_orbit_eV_per_atom": -4.204, "band_gap_with_spin_orbit_eV": 7.06, "least_direct_gap_with_spin_orbit_eV": 7.06, "dimensions_of_bonding": 3, "is_polar": false, "nearest_neighbours_Å": {"Hf–F": 2.06, "Sr–F": 2.35}, "neighbours": {"Sr1 and Sr2": "8 F at 2.35 to 2.56 Å [more F from 3.28 Å]", "Sr3": "8 F at 2.38 to 2.71 Å [4 more F at 3.14 to 3.23 Å]", "Sr4": "9 F at 2.35 to 2.92 Å [2 more F at 3.33 to 3.41 Å]", "Hf1 and Hf2": "8 F at 2.06 to 2.29 Å [HfF₈ square antiprism]", "F1, F2, F7, F8, F9 and F11": "1 Hf at 2.06 to 2.10 Å and 2 Sr at 2.46 to 2.56 Å", "F3 and F4": "1 Hf at 2.06 to 2.08 Å and 2 Sr (1 at 2.42 to 2.43 and 1 at 2.72 to 2.83 Å)", "F5 and F6": "2 Hf at 2.17 to 2.29 Å (145 to 164° apart) and 1 Sr at 2.71 to 2.92 Å", "F10": "3 Sr (2 at 2.35 and 1 at 2.38 Å)"}, "shortest_distances_of_other_pairs_Å": {"Sr–Hf": 3.74, "Sr–Sr": 3.84}, "lowest_mixture_of_other_formulas": [{"formula": "SrHfF6", "space_group": "Cmme", "share_of_atoms": 0.8, "formation_energy_eV_per_atom": -4.184, "structure_is_from": "OQMD"}, {"formula": "SrF2", "space_group": "Fm-3m", "share_of_atoms": 0.2, "formation_energy_eV_per_atom": -4.24, "structure_is_from": "the Materials Project"}], "energy_above_that_mixture_meV_per_atom": -11}, "structure": {"cell": {"a": 7.621, "b": 10.304, "c": 10.243}, "sites": [["Sr", "2a", 0, 0, 0.0207], ["Sr", "2a", 0, 0, 0.4613], ["Sr", "2b", 0, 0.5, 0.937], ["Sr", "4c", 0.2356, 0.2945, 0.2534], ["Hf", "2b", 0, 0.5, 0.5385], ["Hf", "4c", 0.2463, 0.212, 0.7741], ["F", "4c", 0.0118, 0.2019, 0.875], ["F", "4c", 0.0292, 0.6575, 0.1244], ["F", "4c", 0.0651, 0.8409, 0.294], ["F", "4c", 0.068, 0.1536, 0.6344], ["F", "4c", 0.0892, 0.6096, 0.3703], ["F", "4c", 0.0912, 0.3896, 0.7063], ["F", "4c", 0.2109, 0.6084, 0.6003], ["F", "4c", 0.2123, 0.3927, 0.4737], ["F", "4c", 0.2159, 0.0177, 0.8301], ["F", "4c", 0.2363, 0.1127, 0.1148], ["F", "4c", 0.2403, 0.8455, 0.0752]], "relaxed_in": "r²SCAN", "before_relaxation": {"source": "a guess, made by putting other elements into another crystal's structure, and relaxing or resizing it with learned potentials", "space_group": "P2_12_12", "cell": {"a": 7.615, "b": 10.32, "c": 10.255}, "sites": [["Sr", "2a", 0, 0, 0.0175], ["Sr", "2a", 0, 0, 0.462], ["Sr", "2b", 0, 0.5, 0.9342], ["Sr", "4c", 0.2337, 0.295, 0.2542], ["Hf", "2b", 0, 0.5, 0.538], ["Hf", "4c", 0.2469, 0.2123, 0.7739], ["F", "4c", 0.0115, 0.202, 0.8735], ["F", "4c", 0.0303, 0.6574, 0.1227], ["F", "4c", 0.064, 0.8404, 0.2945], ["F", "4c", 0.0695, 0.1571, 0.6322], ["F", "4c", 0.0869, 0.6096, 0.3695], ["F", "4c", 0.092, 0.3906, 0.7059], ["F", "4c", 0.2107, 0.6093, 0.5987], ["F", "4c", 0.2134, 0.3934, 0.4738], ["F", "4c", 0.2147, 0.0174, 0.8265], ["F", "4c", 0.2352, 0.1144, 0.1122], ["F", "4c", 0.2404, 0.8467, 0.0765]]}}, "notes_on_the_results": {"notes": ["Through its 8 to 9 F, each Sr shares a face with 0 to 1 Hf, edges with 2 to 4 Sr and 2 to 3 Hf, and corners with 0 to 4 Sr and 2 to 4 Hf. Through its 8 F, Hf1 shares edges with 5 Sr, and corners with 2 Sr and 4 Hf. Through its 8 F, Hf2 shares a face with 1 Sr, edges with 3 Sr, and corners with 5 Sr and 2 Hf.", "The relaxed crystal is itself among the listed phases, one built by analogy with a form of Sr₅Zr₃F₂₂.", "No moments survive from a start with parallel spins.", "The band gap is direct, at the zone-boundary point k = (0, 0, 0.5). Here k is in the reciprocal axes of the conventional cell."]}, "run_times": {"relaxation_and_ground_state": ["The learned potential PET-MAD, first guess at the structure, which DFT may not use (60 atoms): 16 s on 4 vCPUs (Intel Xeon).", "r²SCAN single point, 2 runs (60 atoms): 47 s (54 k-points) and 48 s (3×3×3 k-mesh, spin-polarised) on 16 vCPUs (Intel Xeon).", "r²SCAN single point (60 atoms, 12 k-points): 59 s on 4 vCPUs (Intel Xeon).", "r²SCAN relaxation (60 atoms, 3×3×3 k-mesh, 5 steps): 39 s on 16 vCPUs (Intel Xeon).", "r²SCAN single point with band energies, 2 runs (60 atoms, 3×3×3 k-mesh): 32 s (bands at 13 k-points) and 2.0 min (bands at 48 k-points) on 16 vCPUs.", "r²SCAN+SOC single point with band energies (60 atoms, 12 k-points, bands at 12 k-points): 3.0 min on 16 vCPUs (Intel Xeon).", "Together these used 2.2 vCPU-hours."]}}